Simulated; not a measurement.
{"formula": "Eu2AlSbO7", "space_group": "Imma", "property": "refractive index and optical absorption", "method": {"name": "r²SCAN by independent particles, moved to HSE06's gap, without excitons, local fields, phonons or spin–orbit coupling", "program": "dft", "known_error": "Our tests don't cover a spectrum that fails its checks."}, "notes": ["Optical spectrum by independent particles, in the DFT code with r²SCAN, without excitons, local fields, phonons or spin–orbit coupling. Every transition is moved up by 2.37 eV, which makes the least direct gap 2.47 eV, as in HSE06. That is also its band gap.", "Coordinates of k are in the reciprocal axes of the conventional cell.", "The remaining notes are on the crystal's structure and ground state.", "r²SCAN puts Eu's filled 4f levels too high, which narrows the gap of a compound of divalent Eu or closes it, and its volume can be 5% too small. It also binds trivalent Eu too weakly, by about 0.6 eV for each Eu atom beyond its usual error, in our test against measurement.", "The ground state's two gaps alone don't show whether spin–orbit coupling has inverted the bands.", "Beside the open 4f shell of trivalent Ce, Eu or Yb, the gap in r²SCAN usually opens at the 4f levels, and was 4 to 8 times too narrow in our tests on five oxides.", "r²SCAN can choose the wrong magnetic order, or give one to a crystal that really has none."], "caution": "Some of these results are doubtful; see the notes after them.", "structure": {"cell": {"a": 7.198, "b": 7.271, "c": 10.166}, "sites": [["Eu", "4a", 0, 0, 0], ["Eu", "4c", 0.25, 0.25, 0.25], ["Al", "4d", 0.25, 0.25, 0.75], ["Sb", "4b", 0, 0, 0.5], ["O", "4e", 0, 0.25, 0.127], ["O", "4e", 0, 0.25, 0.4182], ["O", "4e", 0, 0.25, 0.8243], ["O", "16j", 0.2019, 0.0499, 0.6263]], "relaxed_in": "r²SCAN", "starting_structure": "a guess, made by putting other elements into another crystal's structure, and relaxing or resizing it with learned potentials"}, "values": {"refractive_index_at_589_nm": null, "onset_of_direct_absorption_at_1_per_μm_eV": null}, "ground_state": {"method": "r²SCAN", "program": "dft", "energy_above_hull_meV_per_atom": 0, "magnetic_order": "ferromagnetic"}, "notes_on_the_results": {"notes": ["The unshifted direct gap is under 0.15 eV. The dipoles grow as one over that gap, and a shift doesn't shrink them, so the absorption near the edge can be far too high. So none of the figures in these notes is given as a value.", "The transition across r²SCAN's least direct gap, at a point near k = (0.22, 0, 0), is forbidden or nearly so: its Kane energy 2|p|²/m is under 0.01 eV. No transition at that point up to 3.0 eV higher has a mean Kane energy of 1 eV.", "Averaged over polarisations, absorption reaches 1 per μm (10⁴ cm⁻¹) at 2.50 eV, which is 0.02 eV above the band gap of 2.47 eV, and 10 per μm at 2.94 eV. At 589 nm (2.10 eV) there is none.", "Some polarisation reaches 1 per μm at 2.47 eV, and at 2.59 eV all of them do, a spread of 0.11 eV. By axis, it is first reached at 2.57 eV along a, 2.47 eV along b and 2.52 eV along c. In between, the strongest absorption falls back to 1.3 per μm, at 2.53 eV.", "Up to 9 eV, the mean ε₂, smoothed by 0.1 eV, has peaks of 2.7 at 3.2 eV and 2.1 at 3.9 eV.", "With the ions held, the mean permittivity is 4.13 in the static limit, for a long-wave index of 2.03 and a birefringence of 0.039. At 589 nm the mean refractive index is 2.15 (2.15 along a, 2.11 along b and 2.17 along c), with a birefringence of 0.059. The mean index rises by 0.1670 from 656 to 486 nm, for an Abbe number of 6.9, which doesn't count, since the crystal absorbs at or near those wavelengths.", "Sunlight (AM1.5G) offers 6.5 mA/cm² above the band gap of 2.47 eV, of which a film 500 nm thick on a mirror, with no reflection at its front, absorbs 5.8. With only the radiative loss of a perfect absorber with that gap, the film's efficiency would be 11.5%.", "The shift exceeds the gap that it corrects, so the strength of the absorption near the edge is uncertain. In a magnet one shift for all transitions is crude, and those within an ion's own shell, which colour many such crystals, are missing. If p, d or f levels of Sb form a band edge, spin–orbit coupling mixes them, which can brighten a weak or forbidden transition, though not one that parity forbids, and can shrink the spread between polarisations. r²SCAN misplaces the f levels of Eu, so the transitions from or to them are unreliable.", "The remaining notes are on the crystal's structure and ground state.", "Its Eu has a moment of about 6 μB, which marks it as trivalent, or nearly so. The real trivalent ion has no moment in its ground state, since its orbital moment, which is left out here, cancels its spin. r²SCAN also puts its one empty majority-spin 4f level at or just above the Fermi level, which closes any real gap or makes it far too narrow."]}, "run_times": {"this_property": ["HSE06 single point with band energies (22 atoms, 3×3×3 k-mesh, bands at 8 k-points, spin-polarised): 32 s on 16 vCPUs (AMD EPYC).", "r²SCAN single point with independent-particle optics (22 atoms, 384 k-points, 215 bands, k·p interpolation between the k-points, spin-polarised): 2.9 min on 16 vCPUs (Intel Xeon).", "r²SCAN single point with independent-particle optics (22 atoms, 384 k-points, 1 k-point for the optics, 74 empty bands, spin-polarised): 2.9 min on 16 vCPUs (Intel Xeon).", "Together these used 1.7 vCPU-hours."]}}